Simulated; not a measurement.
{"what": "Modifying a surface, as before an etch: added HBr, on bare anatase TiO₂(101)", "coverage": "1 HBr molecule in the cell, which is 0.9 per nm², or 1/6 for each (1×1) cell of the unreconstructed face", "series": "The coverage changes, through 1, 2, 3, 4, 6 and 9 in the cell.", "method": "Plane-wave PAW DFT in our DFT code, with a smooth cutoff centred on 570 eV, a Γ-centred 2×2 mesh, a dipole correction, and Gaussian smearing of 0.02 eV, extrapolated to zero. Slabs and gases were relaxed in r²SCAN+rVV10. RPBE, rev-vdW-DF2 and HSE06 are single points on the r²SCAN+rVV10 structures and lattice, and of those only rev-vdW-DF2 has dispersion. The cell keeps the untreated lattice, so a modified layer can be strained. Energies have no zero-point, thermal or spin–orbit terms, and none is a barrier. Each slab's energy had a search for lower electronic states, spin-polarised ones included (a lighter one in HSE06). Each gas is the lowest of a few shapes, in each functional's own lowest spin, which needn't be the measured ground state.", "starting_surface": "Ti₄₈O₉₆, over 116.0 Å². The slab was cut from the bulk crystal, with 4 corrugated layers, of which the lowest is held. Its back is bare and relaxed.", "search": "Basin hopping with short anneals, on the learned potentials PET-MAD-XS and PET-MAD-S (1.6), which have no spin, tried 5,367 structures, with the added atoms on the surface, in its bonds and beneath it. The lowest structures with other added elements were also tried here, first on a learned potential. The surface's own atoms could move, but none was added or lost. A structure didn't count if a molecule had come off (but for a hydride that hydrogen bonds hold), if two like added atoms had bonded, if one lay among the held atoms, or if it stood over 6 Å above the starting top. DFT calculated 16 of them and relaxed 6, with PET-MAD-S choosing the optimiser's steps. The lowest in this cell needn't be the real surface's form, nor one that it can reach.", "known_errors": "This surface's values haven't been checked against measurements. On elemental metals, r²SCAN+rVV10 overbound 14 measured adatoms by a mean 12% of their bonds (0.41 eV), and RPBE erred by 5%. Against nine measured enthalpies of reactions among main-group gases, the bare electronic energies were off by a mean 2% (0.16 eV) in r²SCAN+rVV10, 8% in RPBE, 5% in rev-vdW-DF2 and 2% in HSE06. Against four of tungsten's fluorides, which also lack spin–orbit coupling, r²SCAN+rVV10 overbound by a mean 7% (0.9 eV). Removal energies haven't been checked against measurements, and aren't etch rates. They can jump by several eV between coverages, with how well the hole heals. Of about 1,600 whose remaining atoms another calculation also reached, a fifth were over 10% lower with the rest in its lowest known form. RPBE's removal energies can be far below the others'. In one test each on Si, TiN and HfO₂, relaxing the slabs in RPBE at its own volume raised them by 1, 5 and 19% (up to 0.65 eV), which closed under a fifth of that difference. A second search, twice as hard and from another seed, ended over 0.05 eV a cell above or below the first in 3 of 78 plain overlayers, and in 33 of 76 rebuilt layers. Those 33 differed by a median 3% of the mean reaction energy (0.04 eV), and four by over 10%. On the same structures and one k-point, VASP differed from our DFT code by a mean 0.7% in both 173 reaction energies (0.01 eV) and 100 removal energies (0.03 eV).", "lowest_structure_in_r²SCAN+rVV10": "The added atoms lie on the surface, and break none of its back bonds. Still whole: 0 of the 1 HBr.", "reaction_energies_eV (negative is downhill)": [{"reaction": "HBr(g) → HBr(surface, split or whole)", "mean_from_the_starting_surface": {"r²SCAN+rVV10": -1.14, "RPBE": -0.43, "rev-vdW-DF2": -0.94, "HSE06": -0.84}, "methods_on_its_sign": "they agree"}], "the_modified_layer": {"about": "All in r²SCAN+rVV10, as means over each group. For the surface's own atoms, two numbers are the values before and after the modification. Bonds are judged by distance. A back bond joins two of the starting surface's atoms, other than H and terminal groups, and counts as broken once it's 25% longer or another atom has gone into it. ICOHP (more negative for a stronger covalent bond, and not a bond energy) and the bond order ICOBI come from our DFT code's own, still provisional projection, and compare only between bonds of the same elements. Bader's charges are left out where their basins are in doubt. Löwdin's depend on the projection, and show only trends.", "added_atoms": [{"atoms": "1 Br, bonded to 1 Ti", "height_over_those_Å": 2.23, "Bader_charge_e": -0.57, "Löwdin_charge_e": -0.36, "Br–Ti": {"length_Å": 2.48, "ICOHP_eV": -3.5, "ICOBI": 0.79}}, {"atoms": "1 H, bonded to 1 O", "height_over_those_Å": 0.72, "Bader_charge_e": 0.62, "Löwdin_charge_e": 0.41, "H–O": {"length_Å": 0.977, "ICOHP_eV": -9.07, "ICOBI": 0.73}}], "lowest_and_highest_added_atom_over_the_starting_top_Å": [0.75, 1.72], "mean_distance_to_the_nearest_like_added_atom_Å": {"Br": 10.25, "H": 10.25}, "the_surface's_atoms": [{"atoms": "1 O, bonded to 1 H of the added atoms", "rise_Å": 0.03, "Bader_charge_e": [-1.04, -1.24], "change_of_Löwdin_charge_e": -0.13, "back_bonds_an_atom": {"before": 2.0, "kept": 2.0}, "kept_back_bonds": {"to": "Ti", "length_Å": [1.829, 2.008], "ICOHP_eV": [-5.92, -3.67], "ICOBI": [0.99, 0.538]}}, {"atoms": "1 Ti, bonded to 1 Br of the added atoms", "rise_Å": 0.36, "Bader_charge_e": [2.29, 2.29], "change_of_Löwdin_charge_e": -0.06, "back_bonds_an_atom": {"before": 5.0, "kept": 5.0}, "kept_back_bonds": {"to": "O", "length_Å": [1.912, 1.983], "ICOHP_eV": [-4.78, -3.98], "ICOBI": [0.746, 0.604]}}], "broken_back_bonds_in_the_cell": 0}, "levels_eV": {"about": "The edges are the highest filled and lowest empty levels on the mesh, from the vacuum over the top face. The whole slab's are often states of its untreated back. They are a thin slab's, which may be surface states, and aren't the bulk's ionisation energy or electron affinity.", "edges": {"r²SCAN+rVV10": {"before": {"whole_slab": [-7.74, -5.0]}, "after": {"whole_slab": [-7.32, -5.32]}}, "HSE06": {"before": {"whole_slab": [-8.47, -4.59]}, "after": {"whole_slab": [-7.81, -4.94]}}}, "rise_of_the_vacuum_level_over_the_held_atoms'_potential": {"r²SCAN+rVV10": 0.35, "RPBE": 0.35, "rev-vdW-DF2": 0.3, "HSE06": 0.38}}, "other_structures": {"others_that_r²SCAN+rVV10_relaxed_to_within_0.01_to_0.2_eV_a_cell": 1, "some_with_other_sites_or_bonds (which needn't be the next lowest)": [{"r²SCAN+rVV10_energy_above_this_one_eV_a_cell": 0.41, "added_atoms": "1 Br bonded to 1 Ti; 1 H bonded to 1 O. Broken bonds of the surface's own: 1."}]}, "structure": {"about": "Relaxed in r²SCAN+rVV10, in Cartesian Å, and without its 102 deepest atoms.", "cell": [[11.325, 0.0, 0.0], [0.0, 10.247, 0.0], [0.0, 0.0, 32.0]], "added": ["Br 3.91 5.05 16.52", "H 5.03 3.06 15.55"], "others": ["O 3.77 7.83 14.88", "O 5.58 2.69 14.83", "O 11.32 7.76 14.80", "O 9.43 2.64 14.80", "O 7.52 7.77 14.80", "O 1.89 2.66 14.77", "Ti 3.75 6.12 14.29", "O 9.43 5.64 14.17", "O 7.53 0.55 14.15", "O 3.77 0.56 14.14", "O 11.32 0.54 14.14", "O 1.86 5.67 14.10", "O 5.68 5.69 14.01", "Ti 9.43 1.05 13.93", "Ti 11.31 6.16 13.93", "Ti 7.57 6.17 13.92", "Ti 1.89 1.06 13.92", "Ti 5.64 0.99 13.87", "O 1.88 9.32 13.42", "O 9.42 9.33 13.41", "Ti 3.74 8.89 13.40", "Ti 11.32 8.94 13.40", "Ti 7.56 8.94 13.39", "O 7.55 4.20 13.38", "Ti 9.42 3.81 13.38", "O 5.65 9.36 13.38", "O 11.31 4.20 13.37", "Ti 1.87 3.84 13.35", "O 3.77 4.22 13.34", "Ti 5.62 3.95 13.20", "O 3.76 7.13 12.53", "O 11.29 7.12 12.43", "O 7.61 7.12 12.43", "O 5.69 1.99 12.42", "O 9.43 1.98 12.42", "O 1.88 1.98 12.40", "O 3.76 9.36 11.38", "O 11.32 9.35 11.36", "O 7.55 9.35 11.35", "O 9.43 4.22 11.34", "O 1.87 4.22 11.33", "O 5.67 4.23 11.32"]}, "run_times": ["r²SCAN+rVV10 relaxation of the starting surface in our DFT code, with other functionals' single points (144 atoms): 764 s on 16 vCPUs (AMD EPYC).", "r²SCAN+rVV10 relaxations of a gas in our DFT code, with other functionals' single points (2 atoms): 320 s on 8 vCPUs (AMD EPYC).", "relaxations with the treatment undone, on the learned potential PET-MAD-S (1.6): 70 s on 16 vCPUs (AMD EPYC 9755).", "HSE06 single points in our DFT code, from r²SCAN+rVV10's states (144 atoms): 64 s on one H100.", "basin hopping on the learned potentials PET-MAD-XS and PET-MAD-S (1.6), 2 runs (146 atoms): 1,547 to 1,845 s each on 16 vCPUs (AMD EPYC).", "r²SCAN+rVV10 relaxations of a coverage's candidates in our DFT code, with other functionals' single points (146 atoms): 2,168 s on 16 vCPUs (AMD EPYC).", "relaxations with a learned potential, and not DFT (146 atoms): 1 s on one shared H100.", "a look for atoms to remove, on the learned potential PET-MAD-S (1.6): 2 s on 16 vCPUs (AMD EPYC).", "HSE06 single points in our DFT code, from r²SCAN+rVV10's states (146 atoms): 54 s on one H200."]}